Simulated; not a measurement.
{"formula": "NbVAu", "space_group": "P-1", "property": "magnetic ground state among collinear orders", "method": {"name": "r²SCAN", "program": "dft", "known_error": "On metals of V to Ni other than oxides and halides in our tests, it told rightly whether a magnet has a net moment or is an antiferromagnet in 82 of 96, made strong magnets' net moments 14% too large on average, and gave moments to 13 of 22 that have no magnetic order. Its competing phases and elements may have used any of our builds. Put on one zero, their energies agreed within 0.13 meV per atom in nine of ten, but about one magnetic run in fifty ended in another state."}, "notes": ["The moments are spins alone, and a site's is that within a sphere whose radius is about 0.4 of its atom's shortest bond.", "The values with spin–orbit coupling rest on a further run, with no atom moved and the spins started along c. All the others leave it out.", "Plain r²SCAN's moments in the antiferromagnetic metals that we tested were about right where the measured ones are large, but 1 to 2 μB too high where those are about 2 μB or less. Plain r²SCAN also gives moments, small or large, to many metals that have no magnetic order."], "caution": "Some of these results are doubtful; see the notes after them.", "values": {"magnetic_order": "antiferromagnetic", "kind_of_order_is_decided_in_this_method": true, "net_moment_μB_per_formula_unit": 0.0, "site_moments_μB": {"Nb": [0.05, -0.05], "V": [1.22, -1.22]}, "with_spin_orbit": {"sizes_of_spin_moments_μB": {"V": 1.2}}, "without_it_on_the_same_k_points": {"sizes_of_spin_moments_μB": {"V": 1.22}}, "list_of_orders": [{"order": "the ground state's order (spins opposed in all of the V–V pairs at 2.61 Å, all at 2.73 Å, all at 4.61 Å and half at 5.08 Å)", "energy_meV_per_magnetic_atom": -43}, {"order": "spins opposed in all of the V–V pairs at 2.61 Å, all at 2.73 Å, half at 4.61 Å and half at 5.08 Å", "energy_meV_per_magnetic_atom": -40}, {"order": "spins opposed in all of the V–V pairs at 2.61 Å, all at 2.73 Å, half at 4.61 Å and all at 5.08 Å", "energy_meV_per_magnetic_atom": -22}, {"order": "spins opposed in none of the V–V pairs at 2.61 Å, all at 2.73 Å, none at 4.61 Å and half at 5.08 Å (0.9 μB on V)", "energy_meV_per_magnetic_atom": -11.8}, {"order": "no moments", "energy_meV_per_magnetic_atom": 0}]}, "structure": {"cell": {"a": 2.732, "b": 5.546, "c": 6.861, "alpha": 98.37, "beta": 99.89, "gamma": 102.46}, "sites": [["Nb", "2i", 0.1806, 0.0903, 0.3344], ["V", "2i", 0.1524, 0.5845, 0.3468], ["Au", "2i", 0.4519, 0.7426, 0.0082]], "relaxed_in": "r²SCAN", "starting_structure": "a calculated one from the Alexandria database"}, "ground_state": {"method": "r²SCAN", "program": "dft", "energy_above_hull_meV_per_atom": 87}, "notes_on_the_results": {"notes": ["By their coarse meshes of k-points, the list's energies can be several meV off.", "Spins are opposed in all of the V–V pairs at 2.61 Å and in all at 2.73 Å. The spins form (110) layers 1.1 Å apart, two up and two down. Only some starts reach its moments, and DFT often gives such a metal moments that the real one lacks, so this one's may not be real.", "This is the lowest state found from 27 collinear starts. The list's distances and energies, per V, are from rougher runs with fewer k-points, on one structure close to the final one. With the two compared states relaxed and with the full k-points, this state lies 21 meV per V below the state without moments."]}}